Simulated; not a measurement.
{"formula": "SnP2S6", "space_group": "R3", "property": "Seebeck coefficient against doping and temperature", "of": {"carriers": "holes"}, "method": {"name": "Boltzmann equation at a constant relaxation time, on HSE06's bands with spin–orbit coupling, as our own script fitted them to its levels and r²SCAN's", "program": "The DFT code and BoltzTraP2 26.3.1", "known_error": "In our only tests with gaps over 1 eV in r²SCAN, on three oxides and TiCoSb, whose gaps reach 2.2 eV, it fell short of all 14 measured coefficients, typically by a third."}, "notes": ["BoltzTraP2 interpolated the bands from 319 k-points that symmetry leaves distinct, and misses further points near the edges by about 1 meV.", "Each mass is that of one parabolic band with as many holes and the same conductivity or Seebeck coefficient.", "While one sign of carrier conducts, the coefficient depends on how the relaxation time changes with energy, and not on its length. The second set of values has scattering in proportion to the density of states, which in doped crystals missed measurements by more, nearly always falling short, and sometimes had the wrong sign.", "Doping only moves the Fermi level in the static crystal's bands, which is crude at 10²¹ per cm³. Phonon drag and polarons are left out, and whether the crystal can be so doped or so heated isn't calculated.", "The remaining notes are on the crystal's structure and ground state.", "The gap in r²SCAN+rVV10 is typically 20 to 30% too narrow, by our tests."], "caution": "Some of these results are doubtful; see the notes after them.", "values": {"net_doping_per_cm3": [1e+18, 1e+19, 1e+20, 1e+21], "seebeck_coefficient_microvolt_per_K": {"300 K": [646, 448, 252, 95], "600 K": [741, 543, 346, 166], "900 K": [790, 592, 394, 202]}, "seebeck_coefficient_with_scattering_by_density_of_states_microvolt_per_K": {"300 K": [609, 410, 212, 25], "600 K": [680, 482, 284, 100], "900 K": [736, 537, 340, 152]}, "seebeck_coefficient_by_axis_microvolt_per_K": {"a": {"300 K": [644, 445, 249, 90], "600 K": [738, 539, 343, 163], "900 K": [788, 590, 392, 201]}, "c": {"300 K": [865, 666, 460, 195], "600 K": [832, 633, 432, 213], "900 K": [826, 627, 428, 220]}}, "conductivity_over_relaxation_time_1e18_per_ohm_m_s": {"300 K": [0.025, 0.25, 2.4, 19], "600 K": [0.018, 0.18, 1.8, 16], "900 K": [0.014, 0.14, 1.4, 13]}, "conductivity_over_relaxation_time_by_axis_1e18_per_ohm_m_s": {"a": {"300 K": [0.037, 0.37, 3.6, 27], "600 K": [0.027, 0.26, 2.6, 22], "900 K": [0.02, 0.2, 2.0, 18]}, "c": {"300 K": [0.00081, 0.0082, 0.094, 2.6], "600 K": [0.0021, 0.021, 0.22, 2.6], "900 K": [0.0022, 0.022, 0.22, 2.2]}}, "fermi_level_below_the_valence_band_top_eV": {"300 K": [-0.14, -0.08, -0.02, 0.08], "600 K": [-0.33, -0.22, -0.09, 0.05], "900 K": [-0.55, -0.38, -0.2, 0.0]}, "conductivity_mass_in_electron_masses": {"300 K": [1.1, 1.1, 1.2, 1.5], "600 K": [1.5, 1.5, 1.6, 1.8], "900 K": [2.0, 2.0, 2.0, 2.2]}, "seebeck_mass_in_electron_masses": {"300 K": [3.3, 3.3, 3.2, 3.4], "600 K": [3.4, 3.4, 3.4, 3.5], "900 K": [3.3, 3.3, 3.3, 3.3]}, "highest_power_factor_over_relaxation_time_1e10_W_per_m_K2_s": {"300 K": 19, "600 K": 43, "900 K": 53}, "doping_at_that_power_factor_per_cm3": {"300 K": 3e+20, "600 K": 1e+21, "900 K": 1e+21}, "seebeck_coefficient_at_that_power_factor_microvolt_per_K": {"300 K": 160, "600 K": 166, "900 K": 202}, "gap_of_these_bands_eV": 2.16}, "structure": {"cell": {"a": 6.017, "c": 19.484}, "sites": [["Sn", "3a", 0, 0, 0], ["P", "3a", 0, 0, 0.2757], ["P", "3a", 0, 0, 0.3896], ["S", "9b", 0.0122, 0.3393, 0.0845], ["S", "9b", 0.0132, 0.676, 0.9148]], "relaxed_in": "r²SCAN+rVV10", "starting_structure": "a calculated one from the Materials Project"}, "ground_state": {"method": "r²SCAN+rVV10", "program": "dft", "energy_above_hull_meV_per_atom": 0, "magnetic_order": "none"}, "notes_on_the_results": {"notes": ["The bands are r²SCAN's, corrected by a fit to HSE06's own levels at 53 k-points. Near the edges the fit misses a point that is left out of it by about 2 meV, on average.", "The bands have a gap of 2.16 eV, against a gap of 1.58 eV in r²SCAN with spin–orbit coupling.", "Within 0.3 eV of their top, the valence bands have maxima at a point near k = (0.33, 0.33, 0.37) (2 valleys), at the zone-boundary point k = (0, 0.5, 1) (3 valleys, 0.08 eV lower) and at a point near k = (0.58, −0.39, 1.06) (2 valleys, 0.12 eV lower). Here k is in the reciprocal axes of the conventional cell. Valleys with a barrier of under 15 meV between them count as one.", "The values without an axis are for grains of all orientations side by side. It can conduct under 5% as well along c as it does at best, so the coefficient there is of little use.", "The highest power factor is sought among the dopings of 10¹⁷ to 10²¹ per cm³ that give the coefficient the carriers' own sign, and leave the Fermi level within 0.5 eV of the gap. At 600 and 900 K it is still rising at one of those limits."]}, "run_times": {"this_property": ["r²SCAN single point, 2 runs (9 atoms): 7 s (4×4×4 k-mesh) and 12 s (200 k-points) on 4 vCPUs (AMD EPYC).", "r²SCAN single point with band energies, 3 runs (9 atoms, 4×4×4 k-mesh): from 12 s (bands at 47 k-points) to 16 s (bands at 64 k-points) on 4 vCPUs (AMD EPYC), summing to 42 s.", "r²SCAN+SOC single point with band energies, 5 runs (9 atoms, 4×4×4 k-mesh): from 5 s (bands at 5 k-points) to 42 s (bands at 149 k-points) on 16 vCPUs, summing to 2.1 min.", "Gaussian-process model of a hybrid's correction to the bands, 3 runs: 3 to 6 s each on 4 vCPUs (Intel Xeon), summing to 13 s.", "HSE06+SOC single point with band energies, 2 runs (9 atoms, 25 k-points, light settings): 2.4 min (bands at 20 k-points) and 3.8 min (bands at 28 k-points) on 16 vCPUs (AMD EPYC).", "BoltzTraP2, band interpolation and Boltzmann transport (9 atoms, 12 bands, 319 irreducible k-points): 6 s on 4 vCPUs (Intel Xeon).", "BoltzTraP2, band interpolation and search for valleys (9 atoms, 12 bands, 319 irreducible k-points): 5 s on 4 vCPUs (Intel Xeon).", "Together these used 2.3 vCPU-hours."]}}